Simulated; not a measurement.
{"formula": "Pd3Au2", "space_group": "P2_1/m", "property": "orbital make-up of the electronic states", "method": {"name": "r²SCAN, with Löwdin's projections of the states", "program": "our DFT code", "known_error": "In our tests on 61 crystals, our DFT code and VASP agreed within 0.05 eV on a centre and 1 point on a share nine times in ten, but another choice of orbitals often changes a share by 10 to 60% of itself, and typically moves a centre by 0.1 eV, or by 0.3 for an early metal's d and 0.7 for a metal's p."}, "notes": ["Our DFT code projects the states on free atoms' orbitals, made orthogonal by Löwdin's method, and our own script averages over energy, so counts and shares are approximate.", "A shell's centre is the mean energy of the middle 80% of its filled states, over all its element's atoms, and its marks are the means around their 10% and 90% points. Its count includes its share of the bonds, so a formally empty shell has one too.", "Energies are from the Fermi level, and states are counted down to −12 eV. A shell may have gaps between its marks, so its centre is a mean and needn't be a level. Weight in a distant band can pull a mark far out, and the centre too.", "Densities of states are of both spins, and are converged to about 5%, except beside narrow peaks and in dips. Those at the Fermi level are averaged over about 0.1 eV, so beside a steep edge they take in its tail.", "The rest of the states lies in shells that aren't named, such as most elements' outer s, or in no orbital, as between the atoms. Most metals' empty p shells aren't projected on, so their neighbours' counts and shares take in part of that weight.", "These states are calculated without spin–orbit coupling, which would split Au 5d."], "caution": "The crystal's structure or ground state is in some doubt; see the notes after the results.", "values": {"filled_shells": {"Pd 4d": {"electrons_per_atom": 9.4, "centre_eV": -2.01, "lower_mark_eV": -4.5, "upper_mark_eV": -0.3}, "Au 5d": {"electrons_per_atom": 9.7, "centre_eV": -3.8, "lower_mark_eV": -5.4, "upper_mark_eV": -1.1}}, "states_at_the_fermi_level_per_eV_per_atom": 1.13, "mean_states_per_eV_per_atom_in_ranges_from_the_fermi_level": {"−1.5 to 0 eV": 1.83, "−0.3 to 0 eV": 2.1, "0 to 0.3 eV": 0.47, "0 to 1.5 eV": 0.3}, "shares_at_the_fermi_level_percent": {"Pd 4d": 81, "Au 5d": 12, "the rest": 7}, "states_at_the_fermi_level_per_eV_per_atom_of_its_element": {"Pd 4d": 1.53, "Au 5d": 0.34}}, "structure": {"cell": {"a": 4.858, "b": 4.688, "c": 7.427, "beta": 108.9}, "sites": [["Pd", "2e", 0.066, 0.25, 0.2987], ["Pd", "2e", 0.2676, 0.25, 0.7011], ["Pd", "2e", 0.8719, 0.25, 0.9024], ["Au", "2e", 0.4663, 0.25, 0.1013], ["Au", "2e", 0.6738, 0.25, 0.5047]], "relaxed_in": "r²SCAN", "starting_structure": "a calculated one from the Alexandria database"}, "ground_state": {"method": "r²SCAN", "program": "our DFT code", "energy_above_hull_meV_per_atom": 34, "magnetic_order": "ferromagnetic", "kind_of_order_is_decided_in_this_method": false}, "notes_on_the_results": {"notes": ["Within 1.5 eV of the Fermi level the density of states, per eV and atom and averaged over about 0.1 eV, is highest (2.36) at −0.25 eV. It stays above half of that from −1.23 to −0.03 eV. Within 1.5 eV of the Fermi level it is lowest (0.23) at +0.35 eV.", "The remaining notes are on the crystal's structure and ground state.", "The magnetic order is undecided, since the lowest states are too close to rank with confidence. DFT often gives a metal weak moments that the real one lacks, so this one's may not be real.", "The moments vanish in a run with spin–orbit coupling, so the magnetic order that is given may exist only without it."]}, "run_times": {"this_property": ["Our DFT code, r²SCAN single point with density of states (10 atoms, 320 k-points, 1,960-point k-mesh for the density of states, spin-polarised): 2.4 min on 16 vCPUs (AMD EPYC)."]}}